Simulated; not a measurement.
{"formula": "MnSb4Se7", "space_group": "Cm", "property": "one free layer's structure and bands, and the energy to peel it off the crystal", "method": {"name": "r²SCAN+rVV10, with HSE06 for the gap that is marked so", "program": "dft", "known_error": "Layers with moments or a Hubbard U are all but untested against measurement, and in our tests of r²SCAN+rVV10 on others its exfoliation energies lay within the wide scatter of measurements for three crystals and 35% under the one measurement for a fourth, the gaps of 11 monolayers were on average a fifth narrower than tunnelling spectra give on a substrate (which itself narrows them), and the ionisation energies of three dichalcogenides were within 0.15 eV of the usual values on a substrate, so that with the narrow gaps their affinities came out 0.4 to 0.6 eV too large, while wide-gap BN's ionisation energy was 1.5 eV too small. Those tests were all without HSE06."}, "notes": ["The gap is called direct or indirect in the zone of the layer's magnetic cell.", "X lies along the layer's a, and Y along its b.", "The layer is polar, so its ionisation energies and affinities are for its lower face and then its upper one, by the heights in its structure.", "The layer's other figures leave out spin–orbit coupling.", "The free layer keeps the order of spins that it has within the crystal, and no other was tried.", "The layer was relaxed with about 14 Å of vacuum between its images, keeping its symmetry, and wasn't tested for distortions or unstable vibrations. Its cell is converged to about 0.3% by its stress, with any steps made between relaxations in fixed cells.", "The space group and the ground state are the bulk crystal's, as are the sizes of the errors in the later notes, though their warnings about the method hold for the layer too.", "The remaining notes are on the crystal's structure and ground state.", "A non-collinear magnetic order, of which none was calculated, may be lower.", "Without a U, the gap in r²SCAN+rVV10 of a compound with moments on an open d shell can be several times too narrow.", "With spin–orbit coupling a gap in r²SCAN+rVV10 is usually too narrow, so it needn't be nearer the real one than the gap without.", "r²SCAN+rVV10 can choose the wrong magnetic order, or give one to a crystal that really has none."], "caution": "Some of these results are doubtful; see the notes after them.", "values": {"exfoliation_energy_meV_per_Å2": 25.7, "exfoliation_energy_meV_per_atom": 57, "layer_band_gap_eV": 0.7, "layer_gap_is_direct": null, "layer_least_direct_gap_eV": 0.73, "layer_least_direct_gap_at": "Γ", "layer_band_gap_hse06_eV": 0.97, "layer_band_gap_with_spin_orbit_eV": 0.57, "layer_ionisation_energy_eV": [4.72, 4.94], "layer_electron_affinity_eV": [4.01, 4.24], "layer_step_in_vacuum_level_eV": 0.22, "layer_magnetic_order": "antiferromagnetic", "layer_thickness_between_outermost_nuclei_Å": 10.18, "layer_strain_when_freed_percent": {"least": -0.5, "greatest": 0.1}, "layer_spacing_in_the_crystal_Å": 12.15, "shortest_contact_between_layers_Å": 3.24}, "structure": {"free_layer": {"layer_group_in_its_standard_setting": "cm11", "cell": {"a": 4.006, "b": 13.218, "gamma": 90.0}, "columns": ["element", "x", "y", "height_Å", "moment_within_its_sphere_μB"], "atoms": [["Mn", 0.0, 0.2892, -2.701, -4.33], ["Mn", 0.5, 0.7892, -2.701, 4.33], ["Sb", 0.0, 0.5841, -4.396, 0.0], ["Sb", 0.5, 0.0841, -4.396, 0.0], ["Sb", 0.0, 0.9953, -0.684, 0.0], ["Sb", 0.5, 0.4953, -0.684, 0.0], ["Sb", 0.0, 0.2972, 2.643, 0.0], ["Sb", 0.5, 0.7972, 2.643, 0.0], ["Sb", 0.0, 0.5791, 4.233, 0.0], ["Sb", 0.5, 0.0791, 4.233, 0.0], ["Se", 0.0, 0.2136, -5.091, 0.01], ["Se", 0.5, 0.7136, -5.091, -0.01], ["Se", 0.0, 0.9262, -3.153, 0.02], ["Se", 0.5, 0.4262, -3.153, -0.02], ["Se", 0.0, 0.6531, -1.978, 0.02], ["Se", 0.5, 0.1531, -1.978, -0.02], ["Se", 0.0, 0.359, -0.263, 0.02], ["Se", 0.5, 0.859, -0.263, -0.02], ["Se", 0.0, 0.6526, 1.821, 0.0], ["Se", 0.5, 0.1526, 1.821, 0.0], ["Se", 0.0, 0.9415, 3.062, 0.0], ["Se", 0.5, 0.4415, 3.062, 0.0], ["Se", 0.0, 0.2124, 5.091, -0.01], ["Se", 0.5, 0.7124, 5.091, 0.01]], "relaxed_in": "r²SCAN+rVV10"}, "bulk_crystal": {"cell": {"a": 13.279, "b": 4.002, "c": 12.517, "beta": 103.85}, "sites": [["Mn", "2a", 0, 0, 0], ["Sb", "2a", 0.1147, 0, 0.4419], ["Sb", "2a", 0.2627, 0, 0.8632], ["Sb", "2a", 0.4195, 0, 0.5733], ["Sb", "2a", 0.7468, 0, 0.1614], ["Se", "2a", 0.0771, 0, 0.6413], ["Se", "2a", 0.1196, 0, 0.1985], ["Se", "2a", 0.3836, 0, 0.0632], ["Se", "2a", 0.4634, 0, 0.3776], ["Se", "2a", 0.6294, 0, 0.9592], ["Se", "2a", 0.7768, 0, 0.4673], ["Se", "2a", 0.8795, 0, 0.803]], "relaxed_in": "r²SCAN+rVV10", "starting_structure": "a calculated one from the Alexandria database"}}, "ground_state": {"method": "r²SCAN+rVV10", "program": "dft", "energy_above_hull_meV_per_atom": 21, "magnetic_order": "antiferromagnetic"}, "notes_on_the_results": {"notes": ["The layer's gap comes out indirect, with its valence top at a point 0.5 of the way from Γ to X and its conduction bottom at Γ, but by under 0.1 eV, too little for the method to settle.", "In HSE06, by the DFT code, at the same positions and without spin–orbit coupling or a dipole correction, the layer's gap is 0.97 eV. The crystal's gap in HSE06 is 0.92 eV.", "In the DFT code's r²SCAN+rVV10, with no dipole correction, the layer's gap is 0.57 eV with spin–orbit coupling and 0.71 eV without. The edges weren't searched for, so the gap with it may be narrower. The run with the coupling was started with the spins along the layer's normal.", "The cell given is the layer's magnetic one, with 2 times the area of its chemical cell.", "The shortest contact between the crystal's layers is Sb–Se, which may be partly a chemical bond, unlike those in the van der Waals crystals of our tests.", "The remaining notes are on the crystal's structure and ground state.", "The ground state's band edges weren't searched for again with spin–orbit coupling, so its gap with that may be too wide."]}, "run_times": {"this_property": ["r²SCAN+rVV10 single point, 44 runs (24 atoms, spin-polarised): from 35 s (24 k-points, cell with vacuum) to 72 s (72 k-points) on 16 vCPUs (AMD EPYC), summing to 42 min.", "r²SCAN+rVV10 relaxation in a fixed cell, 4 runs (24 atoms, 24 k-points, spin-polarised, cell with vacuum): from 80 s (5 steps) to 96 s (7 steps) on 16 vCPUs (AMD EPYC), summing to 5.8 min.", "r²SCAN+rVV10 single point with band energies, 13 runs (24 atoms, spin-polarised, cell with vacuum): from 31 s (12 k-points, bands at 13 k-points) to 3.4 min (24 k-points, bands at 60 k-points) on 16 vCPUs (AMD EPYC), summing to 21 min.", "HSE06 single point with band energies, 2 runs (24 atoms, spin-polarised): 92 s (15 k-points, bands at 5 k-points) and 2.9 min (6 k-points, bands at 7 k-points, cell with vacuum) on 32 vCPUs (AMD EPYC).", "PBEsol+U single point, 2 runs (24 atoms, 4 k-points, spin-polarised): 14 s and 21 s (cell with vacuum) on 4 vCPUs.", "HSE06 single point, 2 runs (24 atoms, spin-polarised): 44 s (15 k-points) and 60 s (6 k-points, cell with vacuum) on 32 vCPUs.", "r²SCAN+rVV10+SOC single point with band energies (24 atoms, 12 k-points, bands at 13 k-points, cell with vacuum): 1.7 min on 16 vCPUs (AMD EPYC).", "Together these used 22 vCPU-hours."]}}